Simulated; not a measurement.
{"formula": "Mg3Rh2Pt", "space_group": "P4/mmm", "property": "orbital make-up of the electronic states", "method": {"name": "r²SCAN, with Löwdin's projections of the states", "program": "our DFT code", "known_error": "In our tests on 61 crystals, our DFT code and VASP agreed within 0.05 eV on a centre and 1 point on a share nine times in ten, but another choice of orbitals often changes a share by 10 to 60% of itself, and typically moves a centre by 0.1 eV, or by 0.3 for an early metal's d and 0.7 for a metal's p."}, "notes": ["Our DFT code projects the states on free atoms' orbitals, made orthogonal by Löwdin's method, and our own script averages over energy, so counts and shares are approximate.", "A shell's centre is the mean energy of the middle 80% of its filled states, over all its element's atoms, and its marks are the means around their 10% and 90% points. Its count includes its share of the bonds, so a formally empty shell has one too.", "Energies are from the Fermi level, and states are counted down to −12 eV. A shell may have gaps between its marks, so its centre is a mean and needn't be a level. Weight in a distant band can pull a mark far out, and the centre too.", "Densities of states are of both spins, and are converged to about 5%, except beside narrow peaks and in dips. Those at the Fermi level are averaged over about 0.1 eV, so beside a steep edge they take in its tail.", "These states are calculated without spin–orbit coupling, which would split Pt 5d."], "caution": "Some of these results are doubtful; see the notes after them.", "values": {"filled_shells": {"Rh 4d": {"electrons_per_atom": 8.9, "centre_eV": -1.76, "lower_mark_eV": -3.3, "upper_mark_eV": -0.6}, "Pt 5d": {"electrons_per_atom": 9.4, "centre_eV": -3.15, "lower_mark_eV": -4.6, "upper_mark_eV": -1.6}}, "states_at_the_fermi_level_per_eV_per_atom": 0.38, "mean_states_per_eV_per_atom_in_ranges_from_the_fermi_level": {"−1.5 to 0 eV": 1.13, "−0.3 to 0 eV": 0.43, "0 to 0.3 eV": 0.34, "0 to 1.5 eV": 0.25}, "shares_at_the_fermi_level_percent": {"Rh 4d": 50, "Pt 5d": 11, "the rest": 40}, "states_at_the_fermi_level_per_eV_per_atom_of_its_element": {"Rh 4d": 0.56, "Pt 5d": 0.24}}, "structure": {"cell": {"a": 3.105, "c": 9.286}, "sites": [["Mg", "1a", 0, 0, 0], ["Mg", "2g", 0, 0, 0.3273], ["Rh", "2h", 0.5, 0.5, 0.1647], ["Pt", "1d", 0.5, 0.5, 0.5]], "relaxed_in": "r²SCAN", "starting_structure": "a calculated one from the Alexandria database"}, "ground_state": {"method": "r²SCAN", "program": "our DFT code", "energy_above_hull_meV_per_atom": 20, "magnetic_order": "none"}, "notes_on_the_results": {"notes": ["Within 1.5 eV of the Fermi level the density of states, per eV and atom and averaged over about 0.1 eV, is highest (1.67) at −1.05 eV. It stays above half of that from −2.98 to −0.38 eV, which reaches beyond those 1.5 eV. Within 1.5 eV of the Fermi level it is lowest (0.19) at +1.20 eV.", "The rest of the states lies in shells that aren't named, such as most elements' outer s, or in no orbital, as between the atoms. At the Fermi level it is so large that the named shells are a poor description. Most metals' empty p shells aren't projected on, so their neighbours' counts and shares take in part of that weight.", "The remaining notes are on the crystal's structure and ground state.", "The crystal lies 20 meV per atom above another structure of this formula, one built by analogy with a form of Rh₂PtZn₃, in space group P-3m1."]}, "run_times": {"this_property": ["Our DFT code, r²SCAN single point with density of states (6 atoms, 484 k-points, 3,087-point k-mesh for the density of states): 41 s on 4 vCPUs (Intel Xeon)."]}}